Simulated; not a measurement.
{"material": "amorphous SiO₂/largely crystalline HfO₂ with an oxide layer of 50% La and 50% Sr", "family": "dipole layers between amorphous silica and largely crystalline hafnia", "design": {"dopant": "La", "codopant": "Sr", "share": 50}, "added_cations_1e14_per_cm2": {"La": 3.63, "Sr": 3.63}, "method": "Learned potentials made this structure. NEP89 quenched the two films, and PET-MAD relaxed them, and then, with every mass set to 25 u, melted the middle of the stack at 5000 K, held it at 3200 K for 4.5 ps, cooled it to 1400 K in 9 ps and then to 100 K, and relaxed it. r²SCAN at 500 eV (PAW, Γ point, dipole correction) then relaxed it for up to 12 steps, towards 0.12 eV/Å. Atoms tagged 0 stayed where the potentials put them, and those tagged 2 moved as one body. The undoped stacks' and crystalline oxides' values were calculated beforehand in the DFT code, with the same PAW files. A threshold shift is the vacuum step of a blank, which is the same stack with a layer of HfO₂, less this stack's.", "check_against_measurements": "This method missed its check: for six elements, differences between mean shifts were 0.32 V off, where 0.25 was allowed and predicting no change gives 0.44. That supports a large change's direction, and not its size. The other quantities are unchecked. Measured with Sr alone, in other stacks: the most negative of five caps of unknown dose (Kirsch et al., Applied Physics Letters, 2008), whose shifts were 0.25 to 0.6 V in size (Sivasubramani et al., VLSI Symposium 2007).", "limits": "There is no silicon channel, gate metal or fixed charge, and the layer was put at the interface by hand. The potentials have no explicit long-range electrostatics. PET-MAD's energies favour large dipoles more than r²SCAN's do, so it probably exaggerates differences between layers. The slab's free faces can set its gap. The melt's height is fixed by an assumed volume for each oxide, which the added thickness mostly repeats.", "note": "This is one small glass. Its step scatters from glass to glass by 0.6 to 1.2 V, depending on the layer, so only the mean of many is a prediction. A state's shares are as the DFT code divides it among the atoms, and another division would give other shares.", "zero_of_the_shifts": "The blank only adds HfO₂ to HfO₂, which should shift nothing, yet its vacuum step lies 0.26 ± 0.05 V from that of the stack with no layer, for an unknown cause. So the zero of these shifts is unsure by about that much, and those from the blank were mostly more negative than the measured ones.", "threshold_shift_of_all_cells_V": {"mean": -0.976, "standard_error": 0.083, "cells": 127, "mean_from_the_stack_with_no_layer": -0.716}, "r2SCAN": {"vacuum_step_hafnia_less_silica_eV": -1.423, "slab_gap_eV": 3.941, "highest_filled_state_shares": {"Si": 0.03, "O": 0.94, "Hf": 0.01, "La": 0.01, "Sr": 0.0}, "lowest_empty_state_shares": {"Si": 0.02, "O": 0.47, "Hf": 0.11, "La": 0.36, "Sr": 0.04}, "threshold_shift_V": 0.462, "largest_force_left_eV_per_angstrom": 0.568, "dopants": {"La": {"effective_coordination_number": 4.92, "oxygen_bond_angstrom": 2.388, "share_of_its_oxygens_on_Si": 0.63, "share_of_its_oxygens_on_Hf": 0.37}, "Sr": {"effective_coordination_number": 4.73, "oxygen_bond_angstrom": 2.505, "share_of_its_oxygens_on_Si": 0.56, "share_of_its_oxygens_on_Hf": 0.38}}, "Si_O_Si_bridges": 42, "oxygens_on_one_Si": 12, "O_O_bonds": 0}, "structure_from_the_learned_potentials": {"cell_angstrom": [10.5, 10.5, 29.0], "elements": "Si O Si O O Si Si O Si O O O O Si O Si O O O O Si O Si O O Si Si Si O O O O Si O O Si O O O Si O O O Si O Si O O O O O O O Si Si O O O O O O O Si Si Si O Si O O Si O O Hf Hf Hf Hf Hf O O O Hf Hf O Hf Hf O O O O O O Hf O O O O O O Hf Hf O Hf O O O O O O Hf O O O Hf O Hf O Hf Hf O O O O O Hf O Hf O O O O O Hf Hf O Hf Hf O O O O O O O O O La O Sr O La Sr La O Sr La O O O O O Sr O", "tags": "111100101001000000000101111000010101001010100010101100110001111111110011222122222111221121121212111112121112121222121121221212121221122121112122111111111111111111", "positions_angstrom": [[7.165, 4.758, 9.154], [8.998, 2.873, 12.283], [2.366, 0.801, 14.84], [2.205, 1.246, 16.439], [0.617, 8.298, 5.741], [5.634, 7.336, 8.422], [5.171, 3.834, 11.502], [6.863, 6.361, 8.871], [9.967, 7.909, 10.864], [8.092, 10.269, 7.817], [0.619, 5.64, 5.877], [5.012, 7.905, 9.77], [3.835, 1.949, 5.251], [0.667, 4.243, 6.707], [4.625, 6.351, 7.596], [8.202, 0.136, 6.223], [4.425, 3.103, 7.492], [7.179, 9.641, 5.411], [0.771, 4.534, 8.305], [8.822, 2.155, 8.452], [4.677, 1.736, 8.331], [5.871, 4.218, 10.033], [8.435, 2.931, 7.085], [2.699, 9.305, 9.536], [5.311, 2.223, 11.853], [2.047, 4.791, 11.443], [4.187, 1.18, 11.162], [1.352, 7.004, 6.337], [7.817, 1.752, 6.1], [5.42, 7.312, 5.249], [9.778, 3.491, 6.385], [0.212, 9.166, 10.264], [3.579, 0.453, 5.894], [0.638, 3.879, 11.174], [2.006, 3.444, 6.274], [3.93, 8.923, 10.514], [9.753, 10.49, 5.742], [1.272, 7.04, 7.97], [3.649, 8.12, 11.841], [5.799, 8.831, 5.816], [4.855, 10.254, 10.755], [2.869, 7.014, 5.788], [2.906, 0.955, 12.045], [7.788, 0.97, 8.866], [6.238, 1.427, 8.655], [0.658, 9.84, 6.239], [8.473, 4.501, 10.164], [2.009, 0.063, 5.684], [10.146, 6.577, 9.925], [0.725, 9.852, 7.848], [7.96, 0.406, 10.399], [9.311, 10.344, 12.658], [3.978, 0.544, 7.472], [3.627, 3.347, 6.097], [0.199, 6.276, 13.202], [1.09, 1.012, 9.892], [5.976, 8.555, 7.409], [4.214, 4.76, 5.498], [7.401, 4.099, 7.608], [1.654, 5.525, 12.859], [8.406, 8.33, 11.122], [3.912, 1.936, 9.733], [9.473, 4.167, 11.446], [0.922, 5.963, 9.091], [8.077, 9.899, 11.722], [3.534, 4.163, 11.547], [1.248, 10.04, 9.352], [5.977, 4.593, 12.674], [4.566, 9.791, 5.333], [4.319, 6.324, 5.993], [1.246, 10.218, 14.364], [2.103, 5.799, 10.18], [6.787, 4.513, 22.219], [9.374, 2.76, 23.317], [4.124, 9.762, 23.31], [2.601, 4.778, 18.578], [9.376, 9.759, 23.315], [8.227, 1.013, 23.743], [5.378, 6.261, 21.734], [2.656, 6.262, 21.93], [1.54, 4.513, 22.221], [5.477, 6.085, 19.61], [6.491, 6.028, 17.88], [10.454, 2.796, 19.52], [9.373, 6.258, 23.317], [5.418, 4.515, 23.694], [9.136, 8.054, 19.703], [1.274, 4.593, 20.145], [0.167, 8.015, 23.683], [3.627, 9.504, 18.786], [6.915, 2.754, 18.028], [1.54, 8.013, 22.214], [1.186, 9.714, 18.019], [8.226, 4.513, 23.745], [5.146, 7.674, 14.3], [0.167, 4.508, 23.691], [9.316, 4.459, 19.474], [9.334, 1.085, 19.383], [2.375, 8.001, 18.076], [2.487, 0.813, 18.388], [3.11, 7.829, 16.333], [6.789, 8.008, 22.215], [4.319, 4.251, 19.423], [2.653, 2.765, 21.933], [6.62, 0.999, 20.161], [4.31, 1.386, 19.054], [6.299, 8.041, 19.788], [0.129, 2.755, 21.735], [5.69, 2.761, 19.627], [7.908, 6.259, 21.923], [3.728, 6.604, 18.805], [5.374, 2.771, 21.734], [6.79, 1.013, 22.215], [2.653, 9.763, 21.922], [10.318, 9.72, 19.532], [5.416, 1.014, 23.682], [8.105, 1.027, 17.573], [5.419, 9.969, 19.519], [8.227, 8.005, 23.743], [9.467, 5.395, 12.547], [7.903, 2.764, 21.929], [2.977, 8.016, 23.74], [1.634, 2.866, 18.324], [4.124, 2.764, 23.32], [1.204, 8.012, 20.056], [1.538, 1.012, 22.216], [9.103, 9.67, 17.688], [2.977, 1.011, 23.741], [1.81, 2.236, 14.194], [0.126, 9.764, 21.73], [5.418, 8.013, 23.686], [7.818, 8.02, 17.923], [8.103, 4.505, 17.635], [2.976, 4.516, 23.751], [4.125, 6.263, 23.319], [10.295, 6.323, 19.572], [5.376, 9.758, 21.727], [2.943, 4.536, 16.627], [9.534, 2.86, 17.436], [6.705, 4.527, 20.138], [0.133, 6.258, 21.736], [1.319, 0.942, 20.054], [0.167, 1.008, 23.689], [7.9, 9.76, 21.933], [7.525, 8.187, 16.012], [7.395, 2.921, 14.009], [0.184, 7.655, 12.315], [6.011, 7.226, 12.16], [3.852, 0.185, 14.7], [5.924, 9.63, 14.972], [4.847, 6.104, 15.998], [0.647, 1.255, 12.094], [6.826, 9.634, 12.708], [9.654, 9.069, 14.912], [1.112, 3.449, 15.974], [7.815, 1.054, 15.608], [7.754, 4.314, 15.683], [1.197, 6.247, 18.097], [0.171, 6.697, 14.711], [6.535, 10.063, 17.87], [2.693, 8.246, 13.971], [9.038, 6.357, 17.807]]}, "structure_after_r2SCAN": {"cell_angstrom": [10.5, 10.5, 29.0], "elements": "Si O Si O O Si Si O Si O O O O Si O Si O O O O Si O Si O O Si Si Si O O O O Si O O Si O O O Si O O O Si O Si O O O O O O O Si Si O O O O O O O Si Si Si O Si O O Si O O Hf Hf Hf Hf Hf O O O Hf Hf O Hf Hf O O O O O O Hf O O O O O O Hf Hf O Hf O O O O O O Hf O O O Hf O Hf O Hf Hf O O O O O Hf O Hf O O O O O Hf Hf O Hf Hf O O O O O O O O O La O Sr O La Sr La O Sr La O O O O O Sr O", "tags": "111100101001000000000101111000010101001010100010101100110001111111110011222122222111221121121212111112121112121222121121221212121221122121112122111111111111111111", "positions_angstrom": [[7.118, 4.758, 9.116], [8.96, 2.953, 12.221], [2.312, 1.389, 14.633], [2.096, 1.948, 16.168], [0.617, 8.298, 5.741], [5.634, 7.336, 8.422], [5.065, 3.868, 11.407], [6.863, 6.361, 8.871], [10.033, 7.968, 10.909], [8.092, 10.269, 7.817], [0.619, 5.64, 5.877], [5.066, 7.954, 9.756], [3.835, 1.949, 5.251], [0.667, 4.243, 6.707], [4.625, 6.351, 7.596], [8.202, 0.136, 6.223], [4.425, 3.103, 7.492], [7.179, 9.641, 5.411], [0.771, 4.534, 8.305], [8.822, 2.155, 8.452], [4.677, 1.736, 8.331], [5.817, 4.183, 9.957], [8.435, 2.931, 7.085], [2.763, 9.375, 9.381], [5.206, 2.274, 11.84], [1.984, 4.809, 11.398], [4.136, 1.177, 11.147], [1.352, 7.004, 6.337], [7.817, 1.752, 6.1], [5.42, 7.312, 5.249], [9.778, 3.491, 6.385], [0.389, 9.184, 10.362], [3.579, 0.453, 5.894], [0.566, 3.949, 11.058], [2.006, 3.444, 6.274], [3.921, 8.948, 10.409], [9.753, 10.49, 5.742], [1.272, 7.04, 7.97], [3.548, 8.065, 11.66], [5.799, 8.831, 5.816], [4.844, 10.264, 10.745], [2.869, 7.014, 5.788], [2.861, 0.788, 12.01], [7.788, 0.97, 8.866], [6.238, 1.427, 8.655], [0.658, 9.84, 6.239], [8.44, 4.523, 10.076], [2.009, 0.063, 5.684], [10.185, 6.632, 9.97], [0.725, 9.852, 7.848], [8.049, 0.466, 10.383], [9.351, 10.37, 12.668], [3.978, 0.544, 7.472], [3.627, 3.347, 6.097], [0.106, 6.253, 13.161], [1.102, 1.068, 9.81], [5.976, 8.555, 7.409], [4.214, 4.76, 5.498], [7.401, 4.099, 7.608], [1.554, 5.527, 12.805], [8.476, 8.413, 11.08], [3.881, 1.926, 9.717], [9.42, 4.208, 11.341], [0.916, 5.972, 9.088], [8.142, 9.964, 11.69], [3.433, 4.125, 11.48], [1.293, 10.083, 9.322], [5.813, 4.764, 12.525], [4.566, 9.791, 5.333], [4.319, 6.324, 5.993], [1.153, 10.795, 14.254], [2.113, 5.83, 10.156], [6.512, 5.241, 21.886], [9.1, 3.487, 22.985], [3.849, 10.49, 22.978], [2.317, 5.462, 18.234], [9.102, 10.487, 22.982], [7.953, 1.741, 23.41], [5.103, 6.988, 21.402], [2.381, 6.99, 21.597], [1.266, 5.24, 21.889], [5.188, 6.814, 19.295], [6.243, 6.826, 17.607], [10.198, 3.513, 19.191], [9.099, 6.986, 22.984], [5.143, 5.243, 23.361], [8.878, 8.768, 19.434], [1.013, 5.296, 19.825], [-0.107, 8.742, 23.351], [3.381, 10.192, 18.401], [6.591, 3.477, 17.724], [1.266, 8.741, 21.881], [0.915, 10.422, 17.676], [7.951, 5.24, 23.413], [5.004, 8.309, 14.188], [-0.108, 5.236, 23.359], [9.052, 5.173, 19.212], [9.069, 1.808, 19.166], [2.095, 8.692, 17.756], [2.238, 1.498, 18.08], [2.454, 8.364, 15.909], [6.515, 8.735, 21.883], [4.031, 4.984, 19.121], [2.379, 3.492, 21.601], [6.364, 1.719, 19.806], [4.049, 2.066, 18.749], [6.024, 8.761, 19.544], [-0.146, 3.482, 21.403], [5.38, 3.479, 19.306], [7.633, 6.986, 21.591], [3.487, 7.303, 18.384], [5.1, 3.498, 21.402], [6.516, 1.74, 21.883], [2.378, 10.491, 21.59], [10.068, 10.442, 19.225], [5.142, 1.742, 23.35], [7.835, 1.767, 17.396], [5.144, 10.681, 19.191], [7.953, 8.733, 23.41], [9.361, 5.464, 12.411], [7.628, 3.492, 21.596], [2.702, 8.744, 23.408], [1.354, 3.566, 17.986], [3.849, 3.492, 22.987], [0.951, 8.736, 19.728], [1.263, 1.74, 21.883], [8.85, 10.419, 17.482], [2.702, 1.739, 23.409], [1.803, 2.74, 13.821], [-0.149, 10.491, 21.397], [5.143, 8.741, 23.354], [7.569, 8.738, 17.702], [7.802, 5.247, 17.421], [2.702, 5.244, 23.418], [3.851, 6.991, 22.987], [10.037, 7.023, 19.266], [5.102, 10.486, 21.394], [2.744, 5.16, 16.325], [9.198, 3.537, 17.193], [6.433, 5.253, 19.784], [-0.142, 6.986, 21.404], [1.059, 1.655, 19.735], [-0.107, 1.735, 23.357], [7.625, 10.488, 21.601], [7.526, 8.859, 15.766], [7.342, 3.567, 13.942], [0.142, 7.718, 12.438], [5.948, 7.447, 12.197], [3.797, 0.761, 14.594], [5.974, 10.267, 14.717], [4.53, 6.748, 15.788], [0.553, 1.38, 11.982], [6.811, 9.783, 12.55], [9.804, 9.326, 14.964], [0.957, 4.105, 15.525], [7.547, 1.762, 15.427], [7.397, 5.111, 15.504], [0.927, 6.936, 17.801], [-0.081, 6.264, 14.73], [6.275, 10.674, 17.563], [2.759, 9.06, 13.587], [8.795, 7.072, 17.555]]}, "run_times": ["melt and quench of 2 cells with the learned potential PET-MAD, 64 runs (162 atoms): 2,197 to 5,242 s each on 4 vCPUs (AMD EPYC, Intel Xeon).", "r²SCAN relaxation, 128 runs (162 atoms): 117 to 1,333 s each on 16 vCPUs (AMD EPYC, Intel Xeon).", "HSE06 single point, 4 runs (162 atoms): 443 to 691 s each on 16 vCPUs (AMD EPYC)."]}